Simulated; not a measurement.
{"formula": "Ni4Pt4Cu5", "space_group": "I4/m", "property": "relaxed structure and formation energy", "method": {"name": "r²SCAN", "program": "dft", "known_error": "On magnetic metals in our tests, it missed measured formation enthalpies by 0.08 eV per atom and volumes by 2% on average. Its competing phases and elements may have used any of our builds. Put on one zero, their energies agreed within 0.13 meV per atom in nine of ten, but about one magnetic run in fifty ended in another state."}, "notes": ["A learned potential took the relaxation's first steps, and DFT finished it. No distortion of lower symmetry was looked for, except any that an order of spins or orbitals brings, so the crystal may be unstable against one.", "The values with spin–orbit coupling rest on a further run, with no atom moved and the spins started along c. All the others leave it out.", "The hull is built from a list of measured and predicted phases of these elements, in the same method. Most of those were relaxed by a learned potential and then loosely by DFT, which in a few left the potential's cell as it was.", "In our tests the cohesive energies of 22 transition metals missed by 0.4 eV per atom on average, and a compound carries its elements' errors in proportion.", "The states at the Fermi level are averaged over about 0.1 eV.", "A label such as Cu1 counts that element's sites, in the structure's order.", "The formation energy is relative to ferromagnetic fcc Ni, fcc Pt and fcc Cu.", "Our list of phases has no other structure of this formula, so none was compared.", "r²SCAN can give a metal moments that are too large, or that the real one lacks, and can choose the wrong order."], "values": {"formation_energy_eV_per_atom": -0.094, "energy_above_hull_meV_per_atom": 42, "cohesive_energy_eV_per_atom": 4.77, "band_gap_eV": 0.0, "states_at_fermi_level_per_eV_per_atom": 0.73, "unenhanced_sommerfeld_coefficient_mJ_per_K2_per_mol_of_atoms": 1.71, "density_g_per_cm3": 13.61, "volume_Å3_per_atom": 12.51, "magnetic_order": "ferromagnetic", "kind_of_order_is_decided_in_this_method": true, "net_moment_μB_per_formula_unit": 4.03, "formation_energy_with_spin_orbit_eV_per_atom": -0.087, "band_gap_with_spin_orbit_eV": 0.0, "states_at_fermi_level_with_spin_orbit_per_eV_per_atom": 0.75, "dimensions_of_bonding": 3, "is_polar": false, "nearest_neighbours_Å": {"Ni–Ni": 2.45, "Ni–Pt": 2.56, "Ni–Cu": 2.57, "Pt–Cu": 2.57}, "neighbours": {"Ni": "5 Ni (1 at 2.45 and 4 at 2.54 Å), 4 Pt (1 at 2.56, 2 at 2.60 and 1 at 2.74 Å) and 3 Cu (1 at 2.57 and 2 at 2.68 Å) [cuboctahedron]", "Pt": "4 Ni (1 at 2.56, 2 at 2.60 and 1 at 2.74 Å), 6 Cu at 2.57 to 2.62 Å and 2 Pt at 2.71 Å [cuboctahedron]", "Cu1": "4 Pt at 2.57 Å and 8 Cu at 2.61 Å [cuboctahedron]", "Cu2": "3 Ni (1 at 2.57 and 2 at 2.68 Å), 4 Cu (2 at 2.58 and 2 at 2.61 Å) and 5 Pt (2 at 2.58, 1 at 2.61 and 2 at 2.62 Å) [cuboctahedron]"}, "lowest_mixture_of_other_formulas": [{"formula": "Ni3Pt", "space_group": "Pm-3m", "share_of_atoms": 0.41, "formation_energy_eV_per_atom": -0.09, "structure_is_from": "the Materials Project"}, {"formula": "PtCu3", "space_group": "Pm-3m", "share_of_atoms": 0.359, "formation_energy_eV_per_atom": -0.158, "structure_is_from": "the Materials Project"}, {"formula": "PtCu", "space_group": "R-3m", "share_of_atoms": 0.231, "formation_energy_eV_per_atom": -0.184, "structure_is_from": "the Materials Project"}], "energy_above_that_mixture_meV_per_atom": 42}, "structure": {"cell": {"a": 9.343, "c": 3.725}, "sites": [["Ni", "8h", 0.0764, 0.3933, 0], ["Pt", "8h", 0.146, 0.7668, 0], ["Cu", "2a", 0, 0, 0], ["Cu", "8h", 0.3092, 0.5406, 0]], "relaxed_in": "r²SCAN", "before_relaxation": {"source": "a calculated one from the Alexandria database", "space_group": "I4/m", "cell": {"a": 9.442, "c": 3.759}, "sites": [["Ni", "8h", 0.0761, 0.3925, 0], ["Pt", "8h", 0.1465, 0.7669, 0], ["Cu", "2a", 0, 0, 0], ["Cu", "8h", 0.3082, 0.54, 0]]}}, "run_times": {"relaxation_and_ground_state": ["The learned potential PET-OMat, first guess at the structure, which DFT may not use (13 atoms): 10 s on 4 vCPUs (Intel Xeon).", "r²SCAN single point, 3 runs (13 atoms): from 8 s (192 k-points, light settings) to 19 s (81 k-points, spin-polarised) on 4 vCPUs, summing to 42 s.", "r²SCAN single point, 13 runs (spin-polarised): from 11 s (13 atoms, 192 k-points, light settings) to 3.5 min (26 atoms, 288 k-points) on 16 vCPUs, summing to 13 min.", "r²SCAN relaxation, 3 runs (spin-polarised): from 26 s (13 atoms, 320 k-points, 5 steps) to 1.9 min (26 atoms, 324 k-points, 4 steps) on 16 vCPUs (AMD EPYC), summing to 2.9 min.", "r²SCAN single point with band energies (13 atoms, 648 k-points, bands at 195 k-points, spin-polarised): 44 s on 16 vCPUs (AMD EPYC).", "r²SCAN single point with density of states (13 atoms, 135 k-points, 1,080-point k-mesh for the density of states, spin-polarised): 49 s on 16 vCPUs (AMD EPYC).", "r²SCAN+SOC single point with density of states (13 atoms, 135 k-points, 1,080-point k-mesh for the density of states): 80 s on 16 vCPUs (AMD EPYC).", "Together these used 5.0 vCPU-hours."]}}